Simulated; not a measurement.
{"step": "CH3N(CH)CH2* → CH3N(C)CH2* + H*", "face": "δ-Ni₂Si(100)", "about": "Part of a network of reactions for the thermal atomic layer deposition of Ni2Si on itself. The slab was cut from the crystal at rev-vdW-DF2's lattice (a = 5.016, b = 3.715, c = 7.040 Å), and is 6.9 Å thick, with its lowest 44% of atoms held and Ni outermost. In rev-vdW-DF2 it had the lowest surface energy, by only 1 to 3%, of 57 endings of 9 low-index faces that aren't polar, each in its smallest cell, at chemical potentials midway between those of the film's equilibria with its two neighbouring solids. In rev-vdW-DF2's tests of this slab with Cl, CO and an adatom, a finer k-mesh than the energies' moved an energy of adsorption by up to 0.007 eV (0.5%), a wider cell (where the site was the same) by 0.009 eV (0.7%), and more held layers by 0.07 eV (5.0%), where the percentages are of those energies' mean size. The film is taken to be this form of the crystal, though it may grow in another, or be amorphous.", "method": "Plane-wave PAW DFT in our DFT code. rev-vdW-DF2 made the structures and vibrations, from starts that learned potentials proposed, and r²SCAN+rVV10, optB88-vdW and RPBE are single points on those structures. optB88-vdW is close kin to rev-vdW-DF2, so their agreement shows little, and RPBE has no dispersion, so it binds large fragments too weakly. A star marks what is adsorbed. Each fragment is alone in its cell on a clean face, where a film that grows is crowded and rough. Energies are electronic, with no zero-point energy unless they say so. The slab is Ni48Si24, with its lowest 32 atoms held, in a cell of 1.05 nm² by 25 Å, with a dipole correction. Its k-mesh is 2×2 shifted for structures and 3×3 for energies, which are extrapolated from a Gaussian smearing of 0.2 eV. Each energy had a search for lower electronic states. rev-vdW-DF2's also tested for a magnet, and the other methods have spin only where it found one. Wavenumbers are with the slab held still, so by the reduced mass the stretch of a bond to one of its atoms is too low, by up to about half where that atom is much the lighter. Reactants and products are each at their lowest found, and apart, from runs that aren't among those timed here. Atoms count as bonded within 1.22 times the sum of their covalent radii plus 0.1 Å, and hollows of different stacking aren't told apart.", "search": "The learned potential PET-MAD began 18 scans and 40 guesses with the bonds half made, and refined the lowest, which it also tried at 24 other places. Another learned potential climbed from 32 copies of the lowest tops. DFT tried 2 of the lowest paths, and a lower one may exist. Moves between sites and conformers are taken to be faster than the step. One calculator jumped between all these structures, which is the likely cause of any warning on its trajectory's energy.", "known_errors": ["Against 15 barriers of small molecules on Ru, Rh, Ir and NiAl, derived from measurements (three are those of functionals that match molecular beams, one of them RPBE), the mean absolute error was 0.41 eV (46% of the mean size) in rev-vdW-DF2, 0.50 (55%) in r²SCAN+rVV10, 0.35 (39%) in optB88-vdW and 0.16 (18%) in RPBE. On average rev-vdW-DF2 put the 7 from the gas 0.56 eV (77%) too low, the 5 splittings on the surface 0.29 eV (31%) too low and the 3 recombinations 0.28 eV (22%) too high. In rev-vdW-DF2, 29 differences between them of over 0.2 eV (0.87 on average) were 58% off, and 86% had the right sign. So rev-vdW-DF2 missed our pass mark (0.2 eV and 25%, with differences under 50% off and 85% right in sign). RPBE met it. Trends between faces are barely tested. No measured case had a halogen, a precursor or a large ligand, or was on Mo or a silicide.", "A random 162 steps were searched again on PET-MAD alone, about three times as hard and from another seed. In rev-vdW-DF2 its top was over 0.1 eV lower (about 14% of a typical barrier) in 24, and that much higher in 11. Only 10 of the lower ones were converged saddles that lead to the products, and those were at most 0.5 eV lower.", "As a test of the program alone, VASP made r²SCAN+rVV10 single points on the same structures for 1099 steps of smaller fragments without spin. Its barriers differed from our DFT code's by a mean 0.004 eV (0.6% of their mean size), and by at most 0.03."], "outcome": "The top is a saddle that was converged on DFT's forces, with a negative curvature along its mode. DFT relaxations from its two sides gave the structures before and after it. Those could stop at 0.05 eV/Å, so either may be a shelf and no true minimum.", "top_above_the_reactants_eV": {"rev-vdW-DF2": 0.9, "r²SCAN+rVV10": 0.91, "optB88-vdW": 0.99, "RPBE": 1.15, "range": "0.25 eV, 25% of their mean size (0.09 eV without RPBE)"}, "reaction_energy_eV": {"rev-vdW-DF2": 0.61, "r²SCAN+rVV10": 0.64, "optB88-vdW": 0.68, "RPBE": 0.75, "range": "0.14 eV, 21% of their mean size (0.07 eV without RPBE)", "signs": "agree"}, "rates": {"about": "By transition-state theory, at kT/h over the highest in free energy of the top and the two sides, with no tunnelling, diffusion or count of equivalent paths. Where two fragments meet, a constant is per site, and is to be multiplied by both coverages. The adsorbate's atoms vibrate harmonically on a rigid slab, with imaginary modes and those under 50 cm⁻¹ raised to that, which understates the entropy of what is loosely bound.", "°C": [200, 300, 400], "forward": {"rev-vdW-DF2_zero_point_change_to_the_top_eV": -0.17, "rev-vdW-DF2_prefactor_over_the_top_at_300_°C_per_s": "3.1e+12", "log10_rate_constant_per_s": {"rev-vdW-DF2": [4.7, 6.1, 7.1], "r²SCAN+rVV10": [4.5, 6.0, 7.0], "optB88-vdW": [3.7, 5.3, 6.4], "RPBE": [2.0, 3.9, 5.2], "range": [2.7, 2.2, 1.9], "range_without_RPBE": [1.0, 0.8, 0.7]}}, "backward": {"rev-vdW-DF2_zero_point_change_to_the_top_eV": -0.01, "rev-vdW-DF2_prefactor_over_the_top_at_300_°C_per_s": "4.3e+12", "log10_rate_constant_per_s": {"rev-vdW-DF2": [9.6, 10.1, 10.5], "r²SCAN+rVV10": [9.7, 10.3, 10.6], "optB88-vdW": [9.4, 10.0, 10.4], "RPBE": [8.4, 9.2, 9.7], "range": [1.3, 1.1, 0.9], "range_without_RPBE": [0.3, 0.3, 0.2]}}}, "in_rev-vdW-DF2": {"apart": {"CH3N(CH)CH2*": "C to 1 Ni (×2)", "CH3N(C)CH2*": "C to 2 Ni and 1 Si; C to 1 Ni", "H*": "H to 2 Ni"}, "along_the_path": {"before": {"eV_against_the_top_on_the_structures_mesh": -0.24, "parting_C1–H2_Å": 1.19, "bonded": "C to 2 Ni; H to 1 Ni; C to 1 Ni"}, "top": {"eV_against_the_top_on_the_structures_mesh": 0.0, "parting_C1–H2_Å": 1.67, "bonded": "C to 2 Ni; H to 1 Ni; C to 1 Ni"}, "after": {"eV_against_the_top_on_the_structures_mesh": -0.27, "parting_C1–H2_Å": 2.79, "bonded": "C to 2 Ni and 1 Si; H to 1 Ni and 1 Si; C to 1 Ni"}}, "at_the_top": {"bonds_to_the_slab_Å": {"C1–Ni(s)": [1.85, 1.9], "H2–Ni(s)": [1.5], "C4–Ni(s)": [2.01]}, "own_bonds_Å": {"C1–N3": 1.33, "N3–C4": 1.46, "N3–C7": 1.46}, "bader_charge_e": -0.43, "bader_charges_e": {"C1": 0.17, "N3": -1.13, "C4": 0.13, "C7": 0.32}, "work_function_eV": {"clean": 4.95, "with_it": 4.47}, "d_band_centre_of_the_bonded_atoms_when_clean_eV": -1.43, "largest_move_of_a_slab_atom_Å": 0.47, "wavenumbers_cm-1": "620i 115 134 176 213 265 329 373 445 486 517 609 653 832 963 1059 1079 1131 1199 1350 1387 1406 1422 1449 1900 2818 2958 2986 3036 3060", "structure_Å": "C1 0.00 0.00 1.13; H2 -1.47 -0.64 1.58; N3 0.82 -0.75 1.86; C4 0.70 -2.20 1.86; H5 1.34 -2.63 2.65; H6 -0.35 -2.48 2.01; C7 2.10 -0.20 2.29; H8 2.08 0.89 2.23; H9 2.32 -0.53 3.32; H10 2.90 -0.58 1.62; Ni(s) 0.29 1.30 -0.23; Ni(s) -1.48 -0.40 0.10; Ni(s) 1.24 -2.95 0.07"}}, "run_times": ["a search for a fragment's poses with the learned potential PET-MAD (82 atoms): 472 s on 16 vCPUs (AMD EPYC).", "a search for a step's saddles with the learned potential PET-MAD (82 atoms): 1,360 s on 16 vCPUs (Intel Xeon).", "rev-vdW-DF2 search for a saddle and its ends in our DFT code, with the learned potential PET-MAD choosing the steps (82 atoms): 416 s on 16 vCPUs (AMD EPYC).", "rev-vdW-DF2 relaxation of a slab in our DFT code (72 atoms): 23 s on 16 vCPUs (AMD EPYC).", "rev-vdW-DF2 single point on a slab in our DFT code, with a search for lower electronic states, 3 runs (72 to 82 atoms): 17 to 847 s each on 16 vCPUs (AMD EPYC, Intel Xeon).", "r²SCAN+rVV10 single point on a slab in our DFT code, with a search for lower electronic states, 2 runs (72 to 82 atoms): 100 to 354 s each on 16 vCPUs (AMD EPYC, Intel Xeon).", "optB88-vdW single point on a slab in our DFT code, with a search for lower electronic states, 2 runs (72 to 82 atoms): 37 to 135 s each on 16 vCPUs (AMD EPYC, Intel Xeon).", "RPBE single point on a slab in our DFT code, with a search for lower electronic states, 2 runs (72 to 82 atoms): 30 to 36 s each on 16 vCPUs (AMD EPYC).", "searches for saddles and their ends with a learned potential, and not DFT (82 atoms): 21 s on one shared H100.", "rev-vdW-DF2 force constants of an adsorbate by finite differences in our DFT code, 2 runs (82 atoms): 407 to 453 s each on 16 vCPUs (AMD EPYC)."]}